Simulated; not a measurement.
{"formula": "K2Na(NH2)3", "space_group": "P4_2/m", "property": "Seebeck coefficient against doping and temperature", "of": {"carriers": "holes"}, "method": {"name": "Boltzmann equation at a constant relaxation time, on r²SCAN's bands with spin–orbit coupling", "program": "The DFT code and BoltzTraP2 26.3.1", "known_error": "In our only tests with gaps over 1 eV in r²SCAN, on three oxides and TiCoSb, whose gaps reach 2.2 eV, it fell short of all 14 measured coefficients, typically by a third. Our checks add no k-points between the lines that a note describes, so a value can occasionally be off by several times what they show, above all where many bands cross near an edge, as in a supercell."}, "notes": ["Each mass is that of one parabolic band with as many holes and the same conductivity or Seebeck coefficient.", "The values without an axis are for grains of all orientations side by side.", "While one sign of carrier conducts, the coefficient depends on how the relaxation time changes with energy, and not on its length. The second set of values has scattering in proportion to the density of states, which in doped crystals missed measurements by more, nearly always falling short, and sometimes had the wrong sign.", "Doping only moves the Fermi level in the static crystal's bands, which is crude at 10²¹ per cm³. Phonon drag and polarons are left out, and whether the crystal can be so doped or so heated isn't calculated.", "The remaining notes are on the crystal's structure and ground state.", "The gap in r²SCAN is typically 20 to 30% too narrow, by our tests."], "caution": "Some of these results are doubtful; see the notes after them.", "values": {"net_doping_per_cm3": [1e+18, 1e+19, 1e+20, 1e+21], "seebeck_coefficient_microvolt_per_K": {"300 K": [737, 539, 340, 142], "600 K": [805, 606, 408, 212], "900 K": [842, 644, 446, 248]}, "seebeck_coefficient_with_scattering_by_density_of_states_microvolt_per_K": {"300 K": [722, 524, 325, 126], "600 K": [788, 589, 391, 194], "900 K": [837, 639, 441, 245]}, "seebeck_coefficient_by_axis_microvolt_per_K": {"a": {"300 K": [764, 565, 367, 175], "600 K": [842, 644, 446, 250], "900 K": [877, 678, 480, 282]}, "c": {"300 K": [727, 528, 329, 128], "600 K": [782, 584, 385, 186], "900 K": [815, 616, 418, 219]}}, "conductivity_over_relaxation_time_1e18_per_ohm_m_s": {"300 K": [0.0018, 0.018, 0.18, 1.5], "600 K": [0.0011, 0.011, 0.11, 0.97], "900 K": [0.00077, 0.0077, 0.076, 0.72]}, "conductivity_over_relaxation_time_by_axis_1e18_per_ohm_m_s": {"a": {"300 K": [0.00079, 0.0079, 0.078, 0.7], "600 K": [0.00061, 0.0061, 0.06, 0.58], "900 K": [0.00051, 0.0051, 0.051, 0.5]}, "c": {"300 K": [0.0039, 0.039, 0.38, 3.1], "600 K": [0.002, 0.02, 0.2, 1.7], "900 K": [0.0013, 0.013, 0.13, 1.2]}}, "fermi_level_below_the_valence_band_top_eV": {"300 K": [-0.18, -0.12, -0.06, 0.01], "600 K": [-0.41, -0.29, -0.17, -0.04], "900 K": [-0.65, -0.47, -0.29, -0.11]}, "conductivity_mass_in_electron_masses": {"300 K": [15, 15, 16, 19], "600 K": [26, 26, 26, 29], "900 K": [37, 37, 37, 39]}, "seebeck_mass_in_electron_masses": {"300 K": [6.6, 6.6, 6.5, 5.7], "600 K": [5.6, 5.6, 5.5, 5.3], "900 K": [5.0, 5.0, 5.0, 4.8]}, "highest_power_factor_over_relaxation_time_1e10_W_per_m_K2_s": {"300 K": 3.4, "600 K": 4.3, "900 K": 4.4}, "doping_at_that_power_factor_per_cm3": {"300 K": 6e+20, "600 K": 1e+21, "900 K": 1e+21}, "seebeck_coefficient_at_that_power_factor_microvolt_per_K": {"300 K": 191, "600 K": 212, "900 K": 248}, "gap_of_these_bands_eV": 2.61}, "structure": {"cell": {"a": 6.995, "c": 12.298}, "sites": [["K", "2a", 0, 0, 0], ["K", "2f", 0.5, 0.5, 0.25], ["K", "4i", 0, 0.5, 0.152], ["Na", "4j", 0.3647, 0.3287, 0], ["N", "4j", 0.2749, 0.6599, 0], ["N", "8k", 0.1894, 0.7324, 0.3356], ["H", "8k", 0.0611, 0.668, 0.3521], ["H", "8k", 0.1512, 0.8344, 0.2802], ["H", "8k", 0.2501, 0.2927, 0.4351]], "relaxed_in": "r²SCAN", "starting_structure": "a measured one from the Crystallography Open Database"}, "ground_state": {"method": "r²SCAN", "program": "dft", "energy_above_hull_meV_per_atom": 0, "magnetic_order": "none"}, "notes_on_the_results": {"notes": ["The holes are so heavy that they may hop rather than move in bands, which the calculation assumes.", "The bands have a gap of 2.61 eV, against a gap of 2.61 eV without spin–orbit coupling.", "The sums count the calculated bands' states within 1.2 eV of the band edges, with BoltzTraP2's limit on the Fermi function's argument (fd._FD_XMAX) set to 60. For the second set, our script finds the mean squared velocity at each energy in bins of 0.005 meV, on up to eight randomly shifted k-meshes.", "BoltzTraP2 interpolated the bands from 288 k-points that symmetry leaves distinct, and misses further points near the edges by about 1 meV. The crystal's lattice planes lie up to 12.3 Å apart, so each k-point near a band edge was put on a line of 16 across the zone, at right angles to those planes. As a check, the sums were repeated with lines of half as many, and with a Fourier series that is smoother from one line to the next, each time with other random shifts. That changes the given tables of Seebeck coefficients and conductivities by 4% or less, with a coefficient's size taken as at least 86 μV/K and at most 500.", "The highest power factor is sought among the dopings of 10¹⁷ to 10²¹ per cm³ that give the coefficient the carriers' own sign, and leave the Fermi level within 0.5 eV of the gap. At 600 and 900 K it is still rising at one of those limits."]}, "run_times": {"this_property": ["r²SCAN+SOC single point with band energies, 3 runs (48 atoms, 16 k-points): from 24 s (bands at 16 k-points) to 67 s (bands at 61 k-points) on 16 vCPUs, summing to 2.0 min.", "r²SCAN+SOC single point with band energies, 2 runs (48 atoms, 16 k-points): 1.7 min (bands at 114 k-points) and 4.2 min (bands at 115 k-points) on 16 vCPUs (Intel Xeon).", "BoltzTraP2, band interpolation and Boltzmann transport, 3 runs (48 atoms, 14 bands): from 7 s to 12 s (both of those: 288 irreducible k-points) on 4 vCPUs (AMD EPYC), summing to 29 s.", "Together these used 2.1 vCPU-hours."]}}